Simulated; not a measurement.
{"formula": "C14H14B2CuN2O8S4", "space_group": "P-1", "property": "electric field gradients and quadrupole couplings", "method": {"name": "r²SCAN+rVV10", "program": "dft", "known_error": "In our tests on 74 crystals, none a known magnet or with a U, 83 quadrupole couplings lay typically 10% from the measured ones, but small ones can be far off, and in four salts with nearly degenerate d orbitals Fe's Mössbauer splittings were mostly 1.6 to 3 times too large."}, "notes": ["The gradients are for atoms at rest. Vzz is the tensor's principal value of largest size. A coupling is the size of eQVzz/h, for the isotope's tabulated quadrupole moment Q (Stone, IAEA, INDC(NDS)-0833, 2021). A site's number counts its element's sites in the structure's order.", "The gradients are those of the magnetic state, whose order, uneven filling of the orbitals or slight distortion can give a site a gradient or an asymmetry that the structure's symmetry forbids. Where it makes a site's atoms differ, the largest is given. An NQR line leaves out the hyperfine field of that order, which would split it.", "Our tests had no ²H, and no ¹⁴N in a molecule. Where water or a CH₃, NH₃ or NH₄ group turns, a measured coupling is an average, and can be far smaller.", "The remaining notes are on the crystal's structure and ground state.", "Without a U, the gap in r²SCAN+rVV10 of a compound with moments on an open d shell can be several times too narrow.", "r²SCAN+rVV10 can choose the wrong magnetic order, or give one to a crystal that really has none."], "caution": "Some of these results are doubtful; see the notes after them.", "values": {"sites": {"N": {"Vzz_1e21_V_per_m2": 1.83, "asymmetry": 0.68, "isotope": "14N", "quadrupole_coupling_size_MHz": 0.905, "highest_NQR_line_MHz": 0.832}, "H1": {"Vzz_1e21_V_per_m2": 2.72, "asymmetry": 0.07, "isotope": "2H", "quadrupole_coupling_size_MHz": 0.188, "highest_NQR_line_MHz": 0.144}, "H2": {"Vzz_1e21_V_per_m2": 3.8, "asymmetry": 0.07, "isotope": "2H", "quadrupole_coupling_size_MHz": 0.263, "highest_NQR_line_MHz": 0.202}, "H3": {"Vzz_1e21_V_per_m2": 2.49, "asymmetry": 0.09, "isotope": "2H", "quadrupole_coupling_size_MHz": 0.172, "highest_NQR_line_MHz": 0.133}, "H4": {"Vzz_1e21_V_per_m2": 2.78, "asymmetry": 0.06, "isotope": "2H", "quadrupole_coupling_size_MHz": 0.192, "highest_NQR_line_MHz": 0.147}, "H5": {"Vzz_1e21_V_per_m2": 3.2, "asymmetry": 0.06, "isotope": "2H", "quadrupole_coupling_size_MHz": 0.221, "highest_NQR_line_MHz": 0.169}, "H6": {"Vzz_1e21_V_per_m2": 2.79, "asymmetry": 0.02, "isotope": "2H", "quadrupole_coupling_size_MHz": 0.193, "highest_NQR_line_MHz": 0.146}, "H7": {"Vzz_1e21_V_per_m2": 2.85, "asymmetry": 0.05, "isotope": "2H", "quadrupole_coupling_size_MHz": 0.197, "highest_NQR_line_MHz": 0.15}, "Cu": {"Vzz_1e21_V_per_m2": -3.15, "asymmetry": 0.61, "Vzz_axis": "at 90° to its shortest bond (to S)", "isotope": "63Cu", "quadrupole_coupling_size_MHz": 16.7, "highest_NQR_line_MHz": 8.87}, "B": {"Vzz_1e21_V_per_m2": 2.95, "asymmetry": 0.27, "isotope": "11B", "quadrupole_coupling_size_MHz": 2.9, "highest_NQR_line_MHz": 1.47}, "C1": {"Vzz_1e21_V_per_m2": 3.8, "asymmetry": 0.59}, "C2": {"Vzz_1e21_V_per_m2": -3.78, "asymmetry": 0.85}, "C3": {"Vzz_1e21_V_per_m2": -3.55, "asymmetry": 0.84}, "C4": {"Vzz_1e21_V_per_m2": 4.67, "asymmetry": 0.08}, "C5": {"Vzz_1e21_V_per_m2": 3.19, "asymmetry": 0.16}, "C6": {"Vzz_1e21_V_per_m2": 3.85, "asymmetry": 0.22}, "C7": {"Vzz_1e21_V_per_m2": 3.52, "asymmetry": 0.19}, "O1": {"Vzz_1e21_V_per_m2": 11.2, "asymmetry": 0.2, "isotope": "17O", "quadrupole_coupling_size_MHz": 6.91, "highest_NQR_line_MHz": 2.06}, "O2": {"Vzz_1e21_V_per_m2": 10.0, "asymmetry": 0.04, "isotope": "17O", "quadrupole_coupling_size_MHz": 6.2, "highest_NQR_line_MHz": 1.86}, "O3": {"Vzz_1e21_V_per_m2": -14.2, "asymmetry": 0.06, "isotope": "17O", "quadrupole_coupling_size_MHz": 8.82, "highest_NQR_line_MHz": 2.64}, "O4": {"Vzz_1e21_V_per_m2": -13.4, "asymmetry": 0.2, "isotope": "17O", "quadrupole_coupling_size_MHz": 8.31, "highest_NQR_line_MHz": 2.47}, "S1": {"Vzz_1e21_V_per_m2": 13.9, "asymmetry": 0.1, "isotope": "33S", "quadrupole_coupling_size_MHz": 23.4, "highest_NQR_line_MHz": 11.7}, "S2": {"Vzz_1e21_V_per_m2": 13.5, "asymmetry": 0.26, "isotope": "33S", "quadrupole_coupling_size_MHz": 22.7, "highest_NQR_line_MHz": 11.5}}}, "structure": {"cell": {"a": 3.738, "b": 9.873, "c": 13.408, "alpha": 100.13, "beta": 95.85, "gamma": 95.56}, "sites": [["N", "2i", 0.0398, 0.416, 0.7394], ["H", "2i", 0.1518, 0.6466, 0.1346], ["H", "2i", 0.1095, 0.8869, 0.6697], ["H", "2i", 0.1605, 0.5077, 0.786], ["H", "2i", 0.2284, 0.4741, 0.6121], ["H", "2i", 0.2738, 0.328, 0.362], ["H", "2i", 0.3712, 0.9295, 0.4226], ["H", "2i", 0.4324, 0.8775, 0.2375], ["Cu", "1a", 0, 0, 0], ["B", "2i", -0.0057, 0.2431, 0.4611], ["C", "2i", 0.068, 0.7322, 0.4229], ["C", "2i", 0.0779, 0.3921, 0.6397], ["C", "2i", 0.1386, 0.6768, 0.2157], ["C", "2i", 0.2539, 0.8302, 0.3774], ["C", "2i", 0.2903, 0.8026, 0.2738], ["C", "2i", 0.363, 0.2533, 0.1744], ["C", "2i", 0.5083, 0.2865, 0.0766], ["O", "2i", 0.1662, 0.8776, 0.5996], ["O", "2i", 0.2117, 0.3434, 0.4325], ["O", "2i", 0.2789, 0.6079, 0.9141], ["O", "2i", 0.4528, 0.3417, 0.2527], ["S", "2i", 0.0966, 0.1008, 0.1699], ["S", "2i", 0.3723, 0.1747, 0.9628]], "relaxed_in": "r²SCAN+rVV10", "starting_structure": "a measured one from the Crystallography Open Database"}, "ground_state": {"method": "r²SCAN+rVV10", "program": "dft", "energy_above_hull_meV_per_atom": 224, "magnetic_order": "ferromagnetic", "kind_of_order_is_decided_in_this_method": false}, "notes_on_the_results": {"notes": ["By Löwdin's projections, Cu's d orbitals hold 9.54 electrons, and dxy + dx²−y² − (dxz + dyz)/2 − dz² is −0.36, with z along the axis of Vzz. These counts move charge from anions to cations, so they compare only between sites with like neighbours, and to about 0.03 electron. A positive imbalance makes Vzz more positive, but uneven p orbitals, which aren't counted, often outweigh it.", "Where the asymmetry is near 1, Vzz's sign and axis say little.", "The remaining notes are on the crystal's structure and ground state.", "Its volume ends 6% smaller than in the measured structure from which it began. The calculation leaves out thermal and zero-point expansion.", "The magnetic order is undecided, since the lowest states are too close to rank with confidence."]}, "run_times": {"this_property": ["r²SCAN+rVV10 single point with electric field gradients (45 atoms, 112 k-points, spin-polarised): 75 s on 16 vCPUs (AMD EPYC).", "r²SCAN+rVV10 single point (45 atoms, 112 k-points, spin-polarised): 1.8 min on 16 vCPUs (AMD EPYC).", "Together these used 48 vCPU-minutes."]}}